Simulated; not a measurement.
{"series": "H2* + Cl* → HCl* + H* on Mo₃Si(110)", "what_changes": "the layer that covers the face", "about": "These values are gathered from the members' own records, and the series may have further members that aren't given here. A pair of members is compared in the methods that have both. The methods disagree on it if two put it in opposite orders, each by more than any stated margin, and it's otherwise too close to tell if one is within that margin. Signs are counted likewise. A percentage is null where the mean size is within the margin. Agreement between methods doesn't show that they're right.", "quantities": [{"quantity": "the top above the reactants, in eV", "methods_and_checks": ["Plane-wave PAW DFT. rev-vdW-DF2 made the structures and vibrations, from starts that learned potentials proposed, and r²SCAN+rVV10, optB88-vdW and RPBE are single points on those structures. optB88-vdW is close kin to rev-vdW-DF2, so their agreement shows little. RPBE has no dispersion, so it binds large fragments too weakly, to the slab and to each other. A star marks what is adsorbed. Energies are electronic, with no zero-point energy unless they say so. PET-MAD ran with D3 dispersion. A covered cell keeps its whole layer, and no barrier to getting through that is counted. Against 15 barriers of small molecules on Ru, Rh, Ir and NiAl, derived from measurements (three are those of functionals that match molecular beams, one of them RPBE), the mean absolute error was 0.41 eV (46% of the mean size) in rev-vdW-DF2, 0.50 (55%) in r²SCAN+rVV10, 0.35 (39%) in optB88-vdW and 0.16 (18%) in RPBE. On average rev-vdW-DF2 put the 7 from the gas 0.56 eV (77%) too low, the 5 splittings on the surface 0.29 eV (31%) too low and the 3 recombinations 0.28 eV (22%) too high. In rev-vdW-DF2, 29 differences between them of over 0.2 eV (0.87 on average) were 58% off, and 86% had the right sign. So rev-vdW-DF2 missed our pass mark (0.2 eV and 25%, with differences under 50% off and 85% right in sign). RPBE met it. Trends between faces are barely tested. No measured case had a halogen, a precursor or a large ligand, or was on Mo or a silicide. That check is of clean faces. Among spectators only two values were checked, water's binding among O on Ru and CO's barrier to burning among O on Rh (with 0.44 of a layer, against the measured 0.5), and the mean absolute error was 0.18 eV (20% of the mean size) in rev-vdW-DF2, 0.33 (37%) in r²SCAN+rVV10, 0.18 (21%) in optB88-vdW and 0.27 (30%) in RPBE. These are too few for a pass."], "members": [{"member": "none", "rev-vdW-DF2": 1.01, "r²SCAN+rVV10": 1.12, "optB88-vdW": 0.99, "RPBE": 0.91}, {"member": "Cl*, 12 in the cell, or 8.9 a nm²", "note": "Its own record lists doubts. ", "rev-vdW-DF2": 0.88, "r²SCAN+rVV10": 0.87, "optB88-vdW": 0.91, "RPBE": 1.14}], "agreement": {"margin": 0.05, "all methods but RPBE": {"on_each_member's_sign": {"agree": 2, "disagree": 0}, "on_each_pair's_order": {"agree": 1, "disagree": 0}}, "all methods": {"on_each_member's_sign": {"agree": 2, "disagree": 0}, "on_each_pair's_order": {"agree": 0, "disagree": 1}}, "r²SCAN+rVV10 against rev-vdW-DF2": {"on_each_member's_sign": {"agree": 2, "disagree": 0}, "on_each_pair's_order": {"agree": 1, "disagree": 0}, "mean_difference": 0.05, "mean_absolute_difference_as_percent_of_the_mean_size": 6.3, "mean_absolute_difference_in_changes_between_members_as_percent_of_their_mean_size": 92.3}, "optB88-vdW against rev-vdW-DF2": {"on_each_member's_sign": {"agree": 2, "disagree": 0}, "on_each_pair's_order": {"agree": 1, "disagree": 0}, "mean_difference": 0.005, "mean_absolute_difference_as_percent_of_the_mean_size": 2.6, "mean_absolute_difference_in_changes_between_members_as_percent_of_their_mean_size": 38.5}, "RPBE against rev-vdW-DF2": {"on_each_member's_sign": {"agree": 2, "disagree": 0}, "on_each_pair's_order": {"agree": 0, "disagree": 1}, "mean_difference": 0.08, "mean_absolute_difference_as_percent_of_the_mean_size": 19.0, "mean_absolute_difference_in_changes_between_members_as_percent_of_their_mean_size": 276.9}}}]}